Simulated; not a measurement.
{"formula": "BaZr(AsO4)2", "space_group": "P-3", "property": "Bader charges", "method": {"name": "r²SCAN, with Bader's analysis of the density", "program": "our DFT code", "known_error": "In our tests on over 100 crystals, our DFT code's and VASP's mean charges of an element differed by 0.01 e in the median, and by about 0.3 e at most, in perchlorates, where our DFT code's match a calculation with all the electrons."}, "notes": ["A Bader charge is not an oxidation state: in a salt it's usually smaller, and in an alloy it also counts how the atoms share the space.", "Our own script averages the atoms' charges, and gives any maximum of the density on a bond between two like atoms of a non-metal or metalloid to those atoms.", "The remaining notes are on the crystal's structure and ground state.", "The gap in r²SCAN is typically 20 to 30% too narrow, by our tests."], "values": {"mean_charges_e": {"Ba": 1.7, "Zr": 2.78, "As": 2.86, "O": -1.28}, "mean_basin_volumes_Å3": {"Ba": 25.2, "Zr": 10.0, "As": 7.8, "O": 17.0}}, "structure": {"cell": {"a": 5.313, "c": 7.695}, "sites": [["Ba", "1a", 0, 0, 0], ["Zr", "1b", 0, 0, 0.5], ["As", "2d", "1/3", "2/3", 0.2557], ["O", "2d", "1/3", "2/3", 0.0407], ["O", "6g", 0.0805, 0.3361, 0.3307]], "relaxed_in": "r²SCAN", "starting_structure": "a calculated one from the Alexandria database"}, "ground_state": {"method": "r²SCAN", "program": "our DFT code", "energy_above_hull_meV_per_atom": 14, "magnetic_order": "none"}, "notes_on_the_results": {"notes": ["The remaining notes are on the crystal's structure and ground state.", "The crystal lies 14 meV per atom above another structure of this formula, one from the Materials Project in space group C2/m."]}, "run_times": {"this_property": ["Our DFT code, r²SCAN single point with Bader charges (12 atoms, 192 k-points): 13 s on 4 vCPUs (AMD EPYC)."]}}